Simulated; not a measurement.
{"material": "A free film of anatase (I4₁/amd) TiO2 with (112) faces, 6 layers of cations thick, at its crystal's own lattice, with 1 × (3 O replaced by 2 N) on each face of the cell", "series": ["A free film of anatase (I4₁/amd) TiO2 with (112) faces, 6 layers of cations thick, at its crystal's own lattice, with both faces ended alike. What changes is the ending."], "method": "Plane-wave PAW DFT in VASP 6.6.1, with static nuclei and a 600 eV cutoff, on a neutral periodic film of Ti12O18N4 with 14 Å of vacuum and a dipole correction. It was cut from the crystal's r²SCAN+rVV10 structure (indexed on a cell of 3.775, 3.775 and 9.530 Å at 90.0°, 90.0° and 90.0°), with a face of 5.338 × 5.462 Å at 90.0°. Energies are on a 2×2 k-mesh that is shifted off Γ. Levels are on a 2×2 one with Γ, which can miss a band's edge, and so are HSE06's energies, as differences from r²SCAN+rVV10's. One-shot HSE06 is HSE06's energy and levels on r²SCAN+rVV10's orbitals, without self-consistency. There is no vibrational energy, substrate or electrode. The learned potential PET-MAD, with an electrostatic term of ours, relaxed 760 arrangements of a face on 2 cuts of the crystal, with the inside held, and then 58 whole films. With its steps, r²SCAN+rVV10 relaxed 5 structures, and this is the lowest that keeps the phase. The others ended +0.02, +0.03, +0.19 and -1.30 eV from it. No larger cell was searched, and no other phase unless the film fell into it. Every atom was free, with no symmetry. The other functionals' values are single points on that structure and on its crystal's. By our own marks, a film keeps its phase if at most a twentieth of its middle layers' bonds break, as few are new, and as vectors they lie within 0.35 Å of the crystal's on average. A bond that moves by over 1.2 Å counts as broken.", "known_errors": ["We have no measured energy for this sort of ending.", "The crystals' ionisation energies in HSE06, one-shot or self-consistent, against 9 from photoemission on oxides and GaN: 7% off on average (our mark is 10%), and 3 are too large in size; the changes between them are 71% off (mark 50%), and 24 of 27 go the right way. This missed our marks.", "A search with twice the effort, from another seed, found a lower form, by over 0.02 J/m², in 3 of 34 films with an ending or moved ions that keep their phase. The largest gain was 0.09 J/m², or 8% of their mean surface energy.", "The records give the forms so found, but a film with no such start may have missed as much.", "In PBEsol, Quantum ESPRESSO's energies for each area differ from VASP's by 1.1% on average, in 82 of our bare films.", "On average over the 83 of our bare TiO2 films that had both, one-shot HSE06 differs from self-consistent HSE06 by 1.2% in the energy for each area, -0.04 eV (-0.4%) in the ionisation energy and +0.40 eV (+10.1%) in the gap.", "All these functionals put the anatase, brookite and α-PbO₂-type crystals under rutile, but calorimetry has the first two 27 and 7 meV per cation over it (Ranade et al., 2002), so comparisons of TiO2's phases are biased against rutile."], "doubts": ["Some of these results are doubtful; see the notes after them."], "thickness_at_the_crystal's_density_nm": 1.4, "r²SCAN+rVV10_phase": "Of the 36 bonds that its middle has as cut, it has broken 0, and it has made 0 new. As vectors they lie 0.25 Å from the crystal's. The coordination there is 5.9. So it keeps its phase. It is only metastable, as another film that was found lies 1.30 eV a cell (108 meV per cation) lower in r²SCAN+rVV10, at the same lattice. Of the 42 bonds that that one's middle has as cut, it has broken 0, and it has made 4 new. As vectors they lie 0.17 Å from the crystal's. The coordination there is 5.9. So it has left its phase, as it was cut. Of the compound's crystals that we calculated, each turned and strained to fit, the nearest to its middle is anatase (I4₁/amd), with the atoms a root-mean-square 0.58 Å off, and the next is brookite (Pbca), at 0.91 Å. That is no close fit.", "energies": {"about": "The film's energy over that of its crystal and the gases, for the area of its two faces, so it's their mean. The cell takes up 4 NH3 and gives off 6 H2O, as free molecules at 0 K.", "surface_energy_J_per_m2": {"r²SCAN+rVV10": 3.969, "r²SCAN": 3.79, "PBEsol": 3.435, "LDA": 3.866, "one-shot HSE06": 3.602, "HSE06": 3.621, "spread_as_percent_of_the_main_value": 13}, "the_compound's_usual_phase": "rutile (P4₂/mnm)", "the_film's_energy_over_that_phase's_crystal_and_the_gases_meV_per_cation": {"r²SCAN+rVV10": 1199.6, "r²SCAN": 1106.8, "PBEsol": 978.3, "LDA": 1136.5, "one-shot HSE06": 1001.8, "HSE06": 1006.6}, "its_own_crystal's_part_of_that_meV_per_cation": {"r²SCAN+rVV10": -4.3, "r²SCAN": -42.5, "PBEsol": -63.4, "LDA": -35.8, "one-shot HSE06": -90.5, "HSE06": -91.7}, "coverage": "3.43 × (3 O replaced by 2 N) per nm²", "energy_of_the_change_from_the_bare_film_eV": {"for": "each (3 O replaced by 2 N)", "r²SCAN+rVV10": 5.075, "r²SCAN": 5.096, "PBEsol": 4.653, "LDA": 5.053, "one-shot HSE06": 4.992, "HSE06": 5.003, "methods_agree_on_the_sign": "yes"}}, "r²SCAN+rVV10_stress": {"about": "The film's stress beyond its crystal's, as the mean of its two faces. It's positive where a face would shrink, and x is along the cell's first axis.", "surface_stress_N_per_m": {"xx": 3.91, "yy": 7.85, "xy": 0.01}}, "levels_eV": {"the_top's_vacuum_over_the_bottom's": {"r²SCAN+rVV10": 0.0, "r²SCAN": 0.0, "PBEsol": 0.0, "LDA": 0.0, "HSE06": 0.0}, "about_the_edges": "Against the vacuum beside each face. The film's own edges are its last filled and first empty levels, wherever in the film they lie. The crystal's edges are those of the bulk, placed by the mean potential at the middle layers' cations, so they leave out surface states and confinement.", "the_film's_own_edges": {"r²SCAN+rVV10": {"top": {"ionisation_energy": 6.83, "electron_affinity": 4.2}, "bottom": {"ionisation_energy": 6.82, "electron_affinity": 4.2}, "gap": 2.63}, "one-shot HSE06": {"top": {"ionisation_energy": 7.33, "electron_affinity": 3.35}, "bottom": {"ionisation_energy": 7.33, "electron_affinity": 3.35}, "gap": 3.98}, "HSE06": {"top": {"ionisation_energy": 7.4, "electron_affinity": 3.73}, "bottom": {"ionisation_energy": 7.4, "electron_affinity": 3.73}, "gap": 3.67}}, "the_crystal's_edges": {"r²SCAN+rVV10": {"top": {"ionisation_energy": 7.1, "electron_affinity": 4.56}, "bottom": {"ionisation_energy": 7.1, "electron_affinity": 4.56}, "gap": 2.54}, "one-shot HSE06": {"top": {"ionisation_energy": 7.79, "electron_affinity": 3.73}, "bottom": {"ionisation_energy": 7.79, "electron_affinity": 3.73}, "gap": 4.06}, "HSE06": {"top": {"ionisation_energy": 7.79, "electron_affinity": 4.11}, "bottom": {"ionisation_energy": 7.79, "electron_affinity": 4.11}, "gap": 3.68}}, "change_in_the_crystal's_ionisation_energy_from_the_bare_film_as_the_faces'_mean": {"r²SCAN+rVV10": -1.07, "one-shot HSE06": -1.08, "HSE06": -1.16, "methods_agree_on_the_sign": "yes"}}, "r²SCAN+rVV10_structure": {"about": "Coordinations are Hoppe's effective ones, with their weighted bond lengths. An anion's charge is Bader's, with its hydrogens'. A face's anions are those down to 1.2 Å under its outer layer of cations.", "space_group_within_0.05_A": "P2_1", "its_cut_leaves_two_like_faces": true, "the_crystal": {"coordination": 6.0, "bond_A": 1.945, "bader_charge_e": 2.36, "anions": ["4 O on 3 cations at 1.95 Å, -1.18 e"]}, "layers_of_cations_from_the_top": {"coordination": [3.9, 5.7, 5.9, 5.9, 5.7, 3.9], "bond_A": [1.913, 2.0, 1.95, 1.95, 2.0, 1.913], "bader_charge_e": [2.1, 2.26, 2.35, 2.35, 2.26, 2.1]}, "spacings_between_them_A": [1.699, 2.359, 2.307, 2.359, 1.699], "their_changes_from_the_crystal's_percent": [-27.0, 1.3, -0.9, 1.3, -27.0], "each_face's_anions_and_any_foreign_ones_inside": {"top": ["1 N on 3 cations at 1.95 Å, -1.29 e", "1 N on 4 cations at 2.07 Å, -1.55 e", "1 O on 2 cations at 1.85 Å, -1.07 e", "2 O on 3 cations at 2.03 Å, -1.25 e"], "bottom": ["1 N on 3 cations at 1.95 Å, -1.29 e", "1 N on 4 cations at 2.07 Å, -1.55 e", "1 O on 2 cations at 1.85 Å, -1.07 e", "2 O on 3 cations at 2.03 Å, -1.25 e"]}, "cell_A": [[5.338, 0.0, 0.0], [0.0, 5.462, 0.0], [0.0, 0.0, 26.9]], "fractional_positions": {"O": "0.8947 0.6864 0.7400; 0.0130 0.2274 0.6870; 0.5276 0.2032 0.6627; 0.2259 0.0242 0.6028; 0.4774 0.5581 0.5888; 0.9983 0.3978 0.5809; 0.7285 0.9355 0.5696; 0.0320 0.7681 0.5119; 0.7895 0.2865 0.5023; 0.2895 0.1311 0.4977; 0.5320 0.6495 0.4881; 0.2284 0.4822 0.4304; 0.4981 0.0199 0.4191; 0.9773 0.8597 0.4112; 0.7260 0.3933 0.3972; 0.0275 0.2144 0.3373; 0.5130 0.1901 0.3130; 0.3947 0.7311 0.2600", "Ti": "0.0666 0.8675 0.6939; 0.7249 0.4923 0.6936; 0.2391 0.3862 0.6366; 0.5215 0.8839 0.6245; 0.0203 0.1003 0.5435; 0.7487 0.5956 0.5423; 0.2485 0.8220 0.4577; 0.5202 0.3174 0.4565; 0.0214 0.5333 0.3754; 0.7391 0.0310 0.3634; 0.2253 0.9254 0.3065; 0.5666 0.5499 0.3061", "N": "0.3744 0.6683 0.6806; 0.8679 0.7014 0.6498; 0.3681 0.7162 0.3502; 0.8744 0.7490 0.3194"}}, "notes_on_the_results": {"doubts": ["Any faces with which it leaves its phase are passed over, so its faces needn't be those that it has at other thicknesses.", "No barrier towards the lower film was calculated, so this one may only rest on a shoulder on the way there."]}, "run_times": ["a crystal's r²SCAN+rVV10 relaxation in VASP, with steps from PET-MAD, 2 runs (6 atoms): 218 to 370 s each on 8 vCPUs (AMD EPYC, Intel Xeon).", "a search of the faces with the learned potential PET-MAD, 6 runs (34 to 36 atoms): 135 to 312 s each on 16 vCPUs (AMD EPYC, Intel Xeon).", "a film's r²SCAN+rVV10 relaxation in VASP, with steps from PET-MAD, 6 runs (34 to 36 atoms): 406 to 1,483 s each on 16 vCPUs (AMD EPYC, Intel Xeon).", "relaxations with the learned potential PET-MAD, 2 runs (34 atoms): 23 to 24 s each on 8 vCPUs (AMD EPYC, Intel Xeon).", "a film's single points in VASP, in r²SCAN+rVV10, r²SCAN, PBEsol and the LDA, with Bader's charges by critic2, 2 runs (34 to 36 atoms): 606 to 1,109 s each on 16 vCPUs (AMD EPYC).", "a film's one-shot HSE06 single point in VASP, after one in r²SCAN+rVV10, 2 runs (34 to 36 atoms): 383 to 437 s each on 16 vCPUs (AMD EPYC).", "a film's HSE06 single point in VASP, after one in r²SCAN+rVV10, 2 runs (34 to 36 atoms): 3,067 to 3,594 s each on 32 vCPUs (AMD EPYC).", "a crystal's single points in VASP, in r²SCAN+rVV10, r²SCAN, PBEsol and the LDA, with Bader's charges by critic2, 3 runs (6 atoms): 137 to 302 s each on 8 vCPUs (AMD EPYC).", "a crystal's one-shot HSE06 single point in VASP, after one in r²SCAN+rVV10, 3 runs (6 atoms): 66 to 351 s each on 8 vCPUs (AMD EPYC, Intel Xeon).", "a crystal's HSE06 single point in VASP, after one in r²SCAN+rVV10, 2 runs (6 atoms): 801 to 1,172 s each on 16 vCPUs (AMD EPYC).", "a crystal's HSE06 single point in VASP, after one in r²SCAN+rVV10 (6 atoms): 2,179 s on 32 vCPUs (AMD EPYC).", "a crystal's r²SCAN+rVV10 relaxation in VASP, with steps from PET-MAD, 2 runs (12 to 24 atoms): 394 to 976 s each on 16 vCPUs (AMD EPYC, Intel Xeon).", "a molecule's r²SCAN+rVV10 relaxation in VASP, and its single points in the other functionals, 2 runs (3 to 4 atoms): 344 to 457 s each on 16 vCPUs (AMD EPYC, Intel Xeon)."]}